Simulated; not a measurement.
{"formula": "SbSe2", "space_group": "R-3m", "property": "plasma frequency and Fermi velocity", "method": {"name": "r²SCAN+rVV10", "program": "The DFT code and BoltzTraP2 26.3.1", "known_error": "In our tests on 28 metals, its plasma frequencies missed the measured ones by 13% in the median and were mostly too high, most of all in the magnets Fe and FeSn, at 1.7 and 2.6 times the measured."}, "notes": ["BoltzTraP2 interpolated the bands from 338 irreducible k-points. The sums over the Fermi surface are at 300 K, without spin–orbit coupling. The plasma frequency is Drude's, unscreened. All electrons are taken to have one mean free path λ, which isn't calculated. Correlations that make electrons heavier are left out."], "structure": {"cell": {"a": 3.844, "c": 37.536}, "sites": [["Sb", "3a", 0, 0, 0], ["Sb", "3b", 0, 0, 0.5], ["Se", "6c", 0, 0, 0.1222], ["Se", "6c", 0, 0, 0.2891]], "relaxed_in": "r²SCAN+rVV10", "starting_structure": "a calculated one from the Alexandria database"}, "values": {"plasma_frequency_eV": 3.28, "rms_fermi_velocity_1e5_m_per_s": 4.22, "resistivity_times_mean_free_path_1e-16_ohm_m2": 21.3, "lowest_plasma_frequency_eV": 1.85, "highest_plasma_frequency_eV": 3.8, "resistivity_times_mean_free_path_along_best_axis_1e-16_ohm_m2": 16.3, "resistivity_times_mean_free_path_along_worst_axis_1e-16_ohm_m2": 54.5}, "ground_state": {"method": "r²SCAN+rVV10", "program": "dft", "energy_above_hull_meV_per_atom": 62, "magnetic_order": "none"}, "notes_on_the_results": {"notes": ["The plasma frequency is 3.80 eV in the ab plane and 1.85 along c, with a root mean square of 3.28. On their own k-mesh, these sums have 0.62 states per eV and atom at the Fermi level.", "The resistivity times λ is 16.3 × 10⁻¹⁶ Ω m² in the ab plane and 54.5 along c, with a harmonic mean of 21.3.", "The remaining notes are on the crystal's structure and ground state.", "The crystal lies 62 meV per atom above another structure of this formula, one built by analogy with a form of BiSe₂, in space group C2/m."]}, "run_times": {"this_property": ["r²SCAN+rVV10 single point with band energies (6 atoms, 338 k-points, bands at 49 k-points): 13 s on 4 vCPUs (AMD EPYC).", "r²SCAN+rVV10 single point with band energies, 4 runs (6 atoms, 338 k-points): from 9 s (bands at 320 k-points) to 12 s (bands at 338 k-points) on 16 vCPUs (AMD EPYC), summing to 41 s.", "BoltzTraP2, band interpolation and Boltzmann transport, 3 runs (6 atoms, 2 bands): from 3 s (160 irreducible k-points) to 5 s (338 irreducible k-points) on 4 vCPUs (AMD EPYC), summing to 12 s.", "Together these used 13 vCPU-minutes."]}}